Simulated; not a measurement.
{"formula": "RbDy(SO4)2", "space_group": "Pnna", "property": "band gap", "method": {"name": "HSE06, without phonons or spin–orbit coupling", "program": "our DFT code"}, "notes": ["Real 4f levels can lie within the gap, and absorb light below it.", "The remaining notes are on the crystal's structure and ground state.", "Dy is calculated as trivalent, with its 4f electrons held in the core, so their moment and levels are left out. Its PAW file is pslibrary's, regenerated with an added f projector that was set by agreement with VASP."], "caution": "The crystal's structure or ground state is in some doubt; see the notes after the results.", "structure": {"cell": {"a": 9.452, "b": 13.152, "c": 5.303}, "sites": [["Rb", "4d", 0.0778, 0.25, 0.25], ["Dy", "4c", 0.25, 0, 0.6722], ["S", "8e", 0.086, 0.5845, 0.2645], ["O", "8e", 0.0655, 0.1124, 0.7819], ["O", "8e", 0.1011, 0.0234, 0.3125], ["O", "8e", 0.153, 0.6017, 0.5126], ["O", "8e", 0.1572, 0.6446, 0.0641]], "relaxed_in": "r²SCAN", "starting_structure": "a calculated one from the Materials Project"}, "values": {"band_gap_eV": 7.78, "gap_type": "direct", "valence_top_at": "Γ", "conduction_bottom_at": "Γ", "least_direct_gap_eV": 7.78}, "ground_state": {"method": "r²SCAN", "program": "our DFT code", "energy_above_hull_meV_per_atom": 0, "band_gap_eV": 6.5, "magnetic_order_without_4f_moments": "none"}, "notes_on_the_results": {"notes": ["The remaining notes are on the crystal's structure and ground state.", "Learned potentials relaxed some other structures of this formula and put them higher, and DFT didn't calculate them, so one may still be lower."], "on_the_method": {"known_error": "In our tests on 19 crystals other than halides to which it gave over 6 eV, HSE06 missed the measured gap, mostly an edge of absorption, by 0.65 eV on average, and was usually too narrow."}}, "run_times": {"this_property": ["Our DFT code, HSE06 single point with band energies (48 atoms, 8 k-points, bands at 4 k-points): 3.2 min on 32 vCPUs (AMD EPYC)."]}}